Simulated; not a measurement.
{"formula": "LaCuO2", "space_group": "R-3m", "property": "point defect", "of": {"defect": "Co on Cu's site"}, "method": {"name": "r²SCAN supercell at one k-point, searched from several starting structures in PBEsol, corrected for its size, and set against HSE06's band edges", "program": "VASP 6.6.1, with our DFT code for the band edges and the permittivity, and pydefect 0.10.1 for the correction", "known_error": "Twenty-nine levels of Ti to Cu, nearly all in tetrahedral semiconductors, were 0.2 eV from measured ones on average, but both in gaps of over 3.5 eV were 0.8 too high; formation energies were 0.5 eV off for Schottky and Frenkel pairs, nearly all in halides, and a like calculation of neutral oxygen vacancies was 0.8 eV off."}, "notes": ["Charges from +4 to −4 were calculated, in a supercell of 48 atoms whose images lie 9.8 Å apart. There, at one mean-value k-point, away from Γ, VASP relaxed 44 defect structures with PBEsol, and then, with r²SCAN, the best at each charge that the defect held. A relaxation stops, often at its first step in the second functional, once it is predicted to gain under 4 meV more in the first or 8 meV in the second, and that gain is counted. One that runs out of steps may have up to 50 meV left. The size correction (after Kumagai and Oba) uses a static permittivity of 8.3 to 14.2 by axis.", "O₂ is taken as no richer than at 1000 K and 1 bar, and all else is at 0 K.", "The remaining notes are on the crystal's structure and ground state.", "r²SCAN binds monovalent Cu in oxides too weakly against divalent Cu and the metal, by about 0.1 eV for each Cu atom in our test against measurement. So it makes Cu₂O unstable against CuO and Cu, though the real one is stable.", "r²SCAN puts Cu's and Ag's filled d levels too high, so such a compound's gap is typically 0.8 to 1.5 eV too narrow, and can close."], "caution": "Some of these results are doubtful; see the notes after them.", "values": {"host_band_gap_eV": 3.87, "stable_charges": [1, 0, -2], "transition_levels": [{"charges": "+1/0", "above_valence_band_eV": 1.24, "below_conduction_band_eV": 2.62}, {"charges": "0/-2", "above_valence_band_eV": 3.6, "below_conduction_band_eV": 0.27}], "formation_energy_with_fermi_level_at_valence_band_top_eV": {"+1": 0.04, "0": 1.29, "-1": 5.14, "-2": 8.49, "-3": 12.6}, "formation_energy_with_fermi_level_in_mid_gap_eV": 1.29, "growth_for_these_energies": {"favours_the_defect": "most", "chemical_potentials_from_elements_at_0_K_eV": {"Co": -1.16, "Cu": 0.0}, "in_equilibrium_with": ["the phases into which the crystal would decompose, in its place", "elemental Cu", "solid CuCoO₂ from the Materials Project", "solid La₄CuO₇ from Alexandria"]}, "unpaired_electrons": {"+1": 3, "0": 2, "-2": 2}, "capture_of_a_carrier": {"charge_before": 1, "captures": "electron", "zero_phonon_line_eV": 2.62, "relaxation_energy_eV": 0.55, "mean_phonon_energy_meV": 56, "huang_rhys_factor": 9.8, "classical_barrier_to_nonradiative_capture_eV": 1.94, "emission_peak_if_radiative_eV": 2.07, "emission_width_at_300_K_eV": 0.47}}, "structure": {"cell": {"a": 3.853, "c": 16.889}, "sites": [["La", "3a", 0, 0, 0], ["Cu", "3b", 0, 0, 0.5], ["O", "6c", 0, 0, 0.3937]], "relaxed_in": "r²SCAN", "starting_structure": "a measured one from the Crystallography Open Database"}, "ground_state": {"method": "r²SCAN", "program": "our DFT code", "energy_above_hull_meV_per_atom": 19, "magnetic_order": "none"}, "notes_on_the_results": {"notes": ["Aligned by the mean electrostatic potential, HSE06's valence-band top lies 0.89 eV below r²SCAN's, and its conduction-band bottom 0.22 eV above r²SCAN's, whose gap is 2.75 eV with the supercell's settings. Unless it is said below, a deep level stays put while those edges move, so its depth changes by that edge's shift.", "The level (0/−2) takes more than one electron at once (negative U), and there the charge −1 lies 0.26 eV higher.", "At a charge of +1, with three unpaired electrons and 85% of the atoms' spin on one Co, it has 2 O at 1.73 Å, where Cu had 2 O at 1.79 Å. At a charge of 0, with two unpaired electrons and 93% of the atoms' spin on one Co, it has 2 O at 1.79 Å, where Cu had 2 O at 1.79 Å. At a charge of −2, with two unpaired electrons and 93% of the atoms' spin on one Co, it has 2 O at 1.89 Å, where Cu had 2 O at 1.79 Å, and lies 0.5 Å off the site, and 2 Cu atoms have moved 0.9 Å towards the defect's site.", "These energies put the crystal 19 meV per atom above its competing phases of other formulas, which is within the functional's error, so it is taken as level with them, which narrows the chemical potentials' range or fixes them.", "At a charge of +1 the defect can capture an electron from the conduction-band bottom, which frees 2.62 eV. The atoms then move, by 2.4 amu^½ Å in mass-weighted distance, and give 0.55 eV to phonons, so the emission peaks at 2.07 eV. Of that relaxation, 0.29 eV is the correction for the cell's size, mostly for the ions' polarisation beyond it. The motion and its forces are only those within the cell. By the forces that set off that motion, the phonons' mean energy is 56 meV, and so the Huang–Rhys factor is 9.8. That makes the band 0.42 eV wide at half its height in the cold, and 0.47 eV at 300 K. The two states' parabolas cross 1.9 eV up, which is the classical barrier to capture without light. Any error in HSE06's gap passes into these energies. Stiff modes rule the phonons' mean energy, so the Huang–Rhys factor is a lower bound. This isn't the light of a transition within Co's own d or f shells, which wasn't calculated. In our tests in GaN, this method's emission peaks were 0.15 to 0.9 eV too low.", "At a charge of +4 and +3 at least one starting structure didn't settle, or rearranged the whole cell, and is left out. Where Co has a partly filled d or f shell, its levels are less sure, since r²SCAN misplaces such a shell. Much of the conduction-band bottom lies on La, whose 4f levels r²SCAN misplaces, so the defect's levels are less sure than usual. That near the conduction-band bottom, and at so high a charge, (0/−2) may not lie in the gap at all, given the error of the correction for the cell's size.", "With the Fermi level at the valence-band top, the formation energy is 1.40 eV at a charge of +2. By these runs that charge is never stable, and in a larger cell the defect may not keep it.", "Only the nearest neighbours are listed, so longer bonds may be left out. HSE06 often makes so wide a gap too narrow, by a few tenths of an eV or, in the widest, by over 2 eV, so levels may lie further from one edge or both than is given, and one just inside the true gap may be missed. The edges' error also passes into the formation energies of charged states, and of those with a shallow or localised carrier."]}, "run_times": {"this_property": ["Our DFT code, r²SCAN single point (4 atoms, 196 k-points): 6 s on 4 vCPUs (AMD EPYC).", "Our DFT code, HSE06 single point with band energies (4 atoms, 196 k-points, bands at 1 k-point): 17 s on 16 vCPUs (AMD EPYC).", "Our DFT code, r²SCAN single point with band energies (4 atoms, 256 k-points, bands at 4 k-points): 6 s on 4 vCPUs (AMD EPYC).", "Our DFT code, r²SCAN DFPT Γ-point phonons, permittivity and Born charges with their ground state (4 atoms, 196 k-points, further k-points of its own for the field's response): 22 s on 4 vCPUs (AMD EPYC).", "pydefect, finite-size charge corrections, 43 runs: 1 to 3 s each on 4 vCPUs, summing to 96 s.", "Its runs, timed or not, include those on the perfect crystal, and any on an element, but not those behind its hull of competing phases."]}}